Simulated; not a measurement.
{"formula": "InNb3O9", "space_group": "P2_1", "property": "dielectric response", "method": {"name": "r²SCAN perturbation theory, at 0 K", "program": "dft", "known_error": "In our tests against measurements, in r²SCAN, electronic permittivities over 5, in transition metals' compounds, were typically 16% too high (12 crystals), and static ones over 40 were from 6 to 130% too high, the largest worst (8, mostly measured at room temperature)."}, "notes": ["The indices and the reflectance, at normal incidence, hold well below the gap and above the vibrations, and the polarisability is by Clausius and Mossotti's relation. A single permittivity is a mean over directions, and the single index and the reflectance follow from the mean electronic permittivity. The principal indices are listed lowest first, and the birefringence is their spread.", "Tensors have x along a and y in the plane of a and b, and a Born tensor is that of the atom at its site's listed position, with a row for each direction of the field. An element's sites are numbered in the structure's order.", "The listed frequencies are harmonic, at Γ and transverse, with each degenerate set given once. Stability away from Γ wasn't calculated.", "The static permittivity is for a cell that keeps its shape, so it leaves out any part from a piezoelectric strain.", "The remaining notes are on the crystal's structure and ground state.", "In a wide-gap oxide of Ti, V, Nb, Ta, Mo or W, the gap in r²SCAN is typically 0 to 15% below the measured edge of absorption, by our tests."], "caution": "Some of these results are doubtful; see the notes after them.", "values": {"static_permittivity": 48.7, "electronic_permittivity": 5.41, "ionic_permittivity": 43.3, "refractive_index": 2.33, "principal_refractive_indices": [2.294, 2.337, 2.346], "birefringence": 0.052, "reflectance_below_the_gap": 0.159, "electronic_polarisability_Å3_per_formula_unit": 22.4, "static_permittivity_tensor": [[37.7, 0, -7.6], [0, 46.1, 0], [-7.6, 0, 62.2]], "electronic_permittivity_tensor": [[5.47, 0, -0.02], [0, 5.26, 0], [-0.02, 0, 5.5]], "born_charges_e": [{"site": "In", "mean": 3.96, "tensor": [[4.55, 0.11, 0.43], [-0.32, 3.86, -0.15], [0.1, -0.06, 3.48]]}, {"site": "Nb1", "mean": 7.6, "tensor": [[7.5, 1.77, -1.18], [-1.1, 7.03, 0.2], [1.64, 0.06, 8.28]]}, {"site": "Nb2", "mean": 6.62, "tensor": [[6.43, 0.31, 0.41], [-0.9, 6.55, -0.57], [-0.25, -0.69, 6.87]]}, {"site": "Nb3", "mean": 6.69, "tensor": [[6.46, -0.41, 0.37], [0.85, 6.64, 0.22], [-1.19, -0.49, 6.96]]}, {"site": "O1", "mean": -2.58, "tensor": [[-1.31, -0.02, 0.24], [0.36, -5.21, -0.18], [-0.07, -0.07, -1.22]]}, {"site": "O2", "mean": -2.95, "tensor": [[-3.6, -0.58, 1.92], [-0.71, -1.67, -0.13], [1.6, 0.04, -3.59]]}, {"site": "O3", "mean": -2.93, "tensor": [[-3.86, -0.13, 2.04], [0.24, -1.51, 0.32], [1.82, 0.58, -3.44]]}, {"site": "O4", "mean": -2.68, "tensor": [[-2.82, 0.21, 0.38], [0.33, -2.02, -0.21], [0.73, -0.14, -3.2]]}, {"site": "O5", "mean": -2.74, "tensor": [[-2.67, -0.43, 0.39], [-0.51, -1.98, 0.31], [0.82, 0.23, -3.58]]}, {"site": "O6", "mean": -2.8, "tensor": [[-3.42, -0.49, -2.34], [-0.32, -1.16, -0.15], [-2.62, -0.38, -3.83]]}, {"site": "O7", "mean": -2.81, "tensor": [[-3.6, -0.26, -2.39], [-0.3, -1.13, -0.41], [-2.52, -0.55, -3.71]]}, {"site": "O8", "mean": -2.72, "tensor": [[-1.81, 0.25, -0.43], [0.39, -4.68, 0.14], [-0.56, 0.4, -1.67]]}, {"site": "O9", "mean": -2.65, "tensor": [[-1.84, 0.19, 0.17], [0.46, -4.73, -0.21], [0.5, -0.41, -1.38]]}], "infrared_active_frequencies_cm-1": [57, 82, 84, 87, 101, 105, 119, 123, 144, 153, 167, 171, 175, 177, 186, 194, 198, 200, 208, 210, 216, 225, 233, 238, 252, 256, 265, 272, 275, 278, 288, 295, 301, 313, 315, 317, 326, 327, 340, 346, 360, 362, 372, 379, 384, 391, 396, 401, 415, 417, 428, 434, 438, 452, 454, 474, 485, 499, 524, 560, 560, 575, 601, 606, 621, 633, 642, 672, 686, 715, 802, 820, 847, 919, 958], "permittivity_that_each_adds": [3.72, 0.39, 4.6, 1.67, 0.35, 1.03, 0.01, 0.78, 6.81, 0.34, 0.76, 4.05, 1.01, 0.69, 1.1, 1.05, 0.75, 2.15, 0.04, 2.63, 0.05, 0.42, 0.02, 0.94, 0.01, 0.0, 0.06, 0.03, 0.04, 0.04, 0.16, 0.2, 0.0, 1.08, 0.14, 0.24, 0.05, 0.34, 0.18, 0.32, 0.11, 0.53, 0.57, 0.04, 0.44, 0.04, 0.48, 0.01, 0.0, 0.07, 0.13, 0.0, 0.05, 0.06, 0.01, 0.21, 0.04, 0.0, 0.12, 0.19, 0.43, 0.07, 0.17, 0.19, 0.0, 0.41, 0.0, 0.0, 0.36, 0.0, 0.26, 0.0, 0.0, 0.0, 0.0], "other_optical_frequencies_cm-1": [], "highest_polar_longitudinal_frequency_cm-1": 959}, "structure": {"cell": {"a": 5.095, "b": 7.496, "c": 8.265, "beta": 91.67}, "sites": [["In", "2a", 0.0255, 0, 0.4447], ["Nb", "2a", 0.0096, 0.1989, 0], ["Nb", "2a", 0.4703, 0.7595, 0.6941], ["Nb", "2a", 0.482, 0.243, 0.7011], ["O", "2a", 0.1183, 0.9743, 0.9759], ["O", "2a", 0.1535, 0.6569, 0.7815], ["O", "2a", 0.1513, 0.2956, 0.7919], ["O", "2a", 0.248, 0.2903, 0.4734], ["O", "2a", 0.2661, 0.6808, 0.4715], ["O", "2a", 0.3224, 0.2919, 0.1246], ["O", "2a", 0.3306, 0.6679, 0.1184], ["O", "2a", 0.3201, 0.988, 0.6512], ["O", "2a", 0.3877, 0.9856, 0.3156]], "relaxed_in": "r²SCAN", "starting_structure": "a calculated one from the Alexandria database"}, "ground_state": {"method": "r²SCAN", "program": "dft", "energy_above_hull_meV_per_atom": 58, "magnetic_order": "none"}, "notes_on_the_results": {"notes": ["The k-mesh may be coarse for the vibrations. It wasn't refined further, since a small error in their forces would change the static permittivity by under 4%.", "Of the 43.3 that the ions add to the mean permittivity, 6.81 comes from the vibration at 144 cm⁻¹ (kinetic energy 51% O, 36% Nb and 13% In), 4.60 from that at 84 cm⁻¹ (51% Nb, 37% In and 12% O) and 4.05 from that at 171 cm⁻¹ (52% O and 48% Nb). The lowest vibration that adds 0.1 or more is at 57 cm⁻¹ (47% In, 38% Nb and 16% O), and adds 3.72. The polar vibrations' mean frequency, weighted by what each adds and taken over inverse squares, is 119 cm⁻¹.", "The lowest optical vibration's kinetic energy is 47% In, 38% Nb and 16% O, and the highest one's 94% O."]}, "run_times": {"this_property": ["r²SCAN DFPT Γ-point phonons, permittivity and Born charges with their ground state (26 atoms, 36 k-points, further k-points of its own for the field's response): 7 s on one H100 GPU."]}}